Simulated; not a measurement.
{"formula": "Mg5Ag4Ga4", "space_group": "I4/m", "property": "Bader charges", "method": {"name": "r²SCAN, with Bader's analysis of the density", "program": "our DFT code", "known_error": "In our tests on over 100 crystals, our DFT code's and VASP's mean charges of an element differed by 0.01 e in the median, and by about 0.3 e at most, in perchlorates, where our DFT code's match a calculation with all the electrons."}, "notes": ["Sites are numbered by element in the order of the structure's list, and are given only where an element's atoms differ by 0.05 e or more.", "A Bader charge is not an oxidation state: in a salt it's usually smaller, and in an alloy it also counts how the atoms share the space.", "Our own script averages the atoms' charges, and gives any maximum of the density on a bond between two like atoms of a non-metal or metalloid to those atoms.", "Electrons between the atoms, as in an electride, count as an atom's unless the density has a maximum there."], "structure": {"cell": {"a": 11.165, "c": 3.952}, "sites": [["Mg", "2a", 0, 0, 0], ["Mg", "8h", 0.2918, 0.368, 0], ["Ag", "8h", 0.0595, 0.2357, 0], ["Ga", "8h", 0.1031, 0.5817, 0]], "relaxed_in": "r²SCAN", "starting_structure": "a calculated one from the Alexandria database"}, "values": {"mean_charges_e": {"Mg": 1.5, "Ag": -1.69, "Ga": -0.18}, "charges_of_unlike_sites_e": {"Mg1": 1.43, "Mg2": 1.51}, "mean_basin_volumes_Å3": {"Mg": 7.7, "Ag": 32.7, "Ga": 19.3}}, "ground_state": {"method": "r²SCAN", "program": "our DFT code", "energy_above_hull_meV_per_atom": 112, "magnetic_order": "none"}, "run_times": {"this_property": ["Our DFT code, r²SCAN single point with Bader charges (13 atoms, 375 k-points): 7 s on 16 vCPUs (AMD EPYC)."]}}